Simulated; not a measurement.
{"formula": "TlCuHgCl5", "space_group": "C2/c", "property": "orbital make-up of the electronic states", "method": {"name": "r²SCAN+U+rVV10 (U = 3 eV on Cu), with Löwdin's projections of the states", "program": "our DFT code", "known_error": "In our tests on eleven compounds of Cr to Ni, VASP's U, which acts on other orbitals than our DFT code's, gave the d states 1 to 9 points more of the valence edge, in one made the lowest empty state another band's, and moved the d states' centre up by up to 0.4 eV and the anion's p down by up to 0.6 in the five where those were compared, while another choice of orbitals often changes a share by 10 to 60% of itself."}, "notes": ["Our DFT code projects the states on free atoms' orbitals, made orthogonal by Löwdin's method, and our own script averages over energy, so counts and shares are approximate.", "A shell's centre is the mean energy of the middle 80% of its filled states, over all its element's atoms, and its marks are the means around their 10% and 90% points. Its count includes its share of the bonds, so a formally empty shell has one too.", "Energies are from the valence-band top, and states are counted down to −12 eV, or −17 for Tl 6s, Tl 6p, Hg 5d and Cl 3p. A shell may have gaps between its marks, so its centre is a mean and needn't be a level. Weight in a distant band can pull a mark far out, and the centre too.", "The U lowers the filled states of the shell that it acts on and raises the empty ones, so these figures depend on its size.", "The shares of the highest filled and the lowest empty state are means over any states that are degenerate with them. Those within 0.3 eV can differ, since a flatter band nearby can outweigh that state.", "The rest of the states lies in shells that aren't named, such as most elements' outer s, or in no orbital, as between the atoms. Most metals' empty p shells aren't projected on, so their neighbours' counts and shares take in part of that weight.", "These states are calculated without spin–orbit coupling, which would split Hg 5d and Tl 6p.", "The remaining notes are on the crystal's structure and ground state.", "In our tests on five chlorides and bromides, the gap in r²SCAN with a U was up to 1.5 eV too narrow.", "r²SCAN+U+rVV10 can choose the wrong magnetic order, or give one to a crystal that really has none.", "Where Cu is beyond divalent, the gap and the moments can be false: r²SCAN with a U gave both to LaCuO₃, whose films are paramagnetic metals (Wang et al., arXiv:2504.07369, 2025)."], "caution": "The crystal's structure or ground state is in some doubt; see the notes after the results.", "structure": {"cell": {"a": 8.131, "b": 12.455, "c": 9.057, "beta": 112.53}, "sites": [["Tl", "4e", 0, 0.347, 0.25], ["Cu", "4e", 0, 0.6774, 0.25], ["Hg", "4a", 0, 0, 0], ["Cl", "4e", 0, 0.0865, 0.25], ["Cl", "8f", 0.0912, 0.2105, 0.6028], ["Cl", "8f", 0.1572, 0.4358, 0.9474]], "relaxed_in": "r²SCAN+U+rVV10 (U = 3 eV on Cu)", "starting_structure": "a calculated one from the Alexandria database"}, "values": {"filled_shells": {"Tl 6s": {"electrons_per_atom": 2.0, "centre_eV": -2.7, "lower_mark_eV": -4.5, "upper_mark_eV": -0.1}, "Tl 6p": {"electrons_per_atom": 0.8, "centre_eV": null, "lower_mark_eV": null, "upper_mark_eV": -1.2}, "Cu 3d": {"electrons_per_atom": 9.3, "centre_eV": -3.5, "lower_mark_eV": -4.8, "upper_mark_eV": -1.3}, "Hg 5d": {"electrons_per_atom": 10.0, "centre_eV": -5.59, "lower_mark_eV": -6.2, "upper_mark_eV": -3.8}, "Cl 3p": {"electrons_per_atom": 5.5, "centre_eV": -2.01, "lower_mark_eV": -4.5, "upper_mark_eV": -0.5}}, "shares_within_0.3_eV_of_the_valence_band_top_percent": {"Cl 3p": 68, "Tl 6s": 23, "Cu 3d": 6, "Hg 5d": 2, "the rest": 1}, "shares_within_0.3_eV_of_the_conduction_band_bottom_percent": {"Cu 3d": 53, "Cl 3p": 40, "Tl 6s": 1, "Hg 5d": 1, "Tl 6p": 1, "the rest": 4}, "shares_of_the_highest_filled_state_percent": {"Cl 3p": 64, "Tl 6s": 30, "Cu 3d": 4, "the rest": 1}, "shares_of_the_lowest_empty_state_percent": {"Cu 3d": 58, "Cl 3p": 35, "Tl 6p": 1, "Hg 5d": 1, "the rest": 5}}, "ground_state": {"method": "r²SCAN+U+rVV10", "program": "our DFT code", "energy_above_hull_meV_per_atom": 77, "magnetic_order": "antiferromagnetic"}, "notes_on_the_results": {"notes": ["Part of Tl 6p lies far down, among the s bands, which pull its lower mark down to −14.6 eV, and can pull its centre too, which comes out at −5.10 eV, so neither is given as a value.", "The remaining notes are on the crystal's structure and ground state.", "The electrons with a U may settle in several states, and this is the lowest that a search found in this cell."]}, "run_times": {"this_property": ["Our DFT code, r²SCAN+U+rVV10 single point with density of states (16 atoms, 100 k-points, 567-point k-mesh for the density of states, spin-polarised): 5.4 min on 16 vCPUs (Intel Xeon)."]}}